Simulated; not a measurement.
{"material": "amorphous Zr₆₂Ni₃₈", "nominal_atomic_percent": {"Ni": 38.0, "Zr": 62.0}, "how_its_cells_were_made": "The learned potential PET-MAD-S 1.6 cooled 6 melts of about 100 atoms (starting temperature 1900 to 2300 K) at 15 to 18 K/ps, with its pressure corrected to DFT's, to 45% of their starting temperature, and then to 300 K in a few ps. VASP, in r²SCAN at one k-point, without spin, then relaxed each glass's atoms and volume at 0 K. So fast a quench leaves more disorder than a real glass has, and the composition may really crystallise or unmix.", "cell": "Number 3 of 6. One cell's values scatter about the glass's.", "atoms_in_the_cell": {"Ni": 38, "Zr": 62}, "structure": {"method": "A learned potential's quench, relaxed in r²SCAN by VASP.", "cubic_cell_side_angstrom": 12.212, "positions_angstrom": {"Ni": [[1.39, 12.08, 8.69], [9.66, 2.18, 2.25], [10.48, 10.42, 2.86], [5.1, 10.92, 10.47], [7.71, 9.39, 2.88], [4.32, 11.61, 5.66], [0.91, 5.1, 8.01], [3.7, 5.47, 4.25], [8.32, 3.37, 6.99], [6.44, 1.22, 9.97], [6.88, 5.42, 6.89], [11.81, 8.32, 11.96], [7.87, 10.09, 7.96], [4.13, 8.55, 10.17], [10.28, 11.47, 5.2], [11.8, 4.97, 5.76], [1.89, 11.18, 6.26], [3.97, 9.02, 1.88], [7.41, 7.73, 0.75], [10.83, 10.55, 11.01], [3.93, 1.52, 2.19], [7.66, 11.75, 1.13], [7.02, 5.26, 1.31], [1.29, 8.91, 6.86], [0.66, 6.94, 10.03], [10.06, 6.67, 0.37], [7.9, 1.73, 12.08], [2.71, 10.62, 10.58], [3.8, 3.4, 9.34], [7.4, 4.56, 9.08], [1.44, 0.96, 1.66], [11.12, 2.59, 10.63], [5.51, 8.81, 7.8], [1.76, 9.21, 2.69], [8.57, 4.21, 3.1], [11.13, 7.09, 4.73], [7.38, 7.3, 4.99], [9.38, 5.4, 8.29]], "Zr": [[1.02, 2.91, 5.38], [11.17, 4.65, 3.18], [6.72, 8.84, 10.03], [11.6, 0.77, 3.32], [3.35, 9.33, 4.71], [6.44, 1.13, 5.34], [0.18, 9.84, 4.76], [5.93, 11.87, 8.08], [5.04, 6.87, 12.1], [3.13, 1.31, 7.0], [1.5, 6.63, 5.16], [11.1, 5.12, 10.11], [10.41, 10.06, 7.71], [0.16, 10.61, 1.18], [8.75, 6.73, 2.65], [9.43, 8.97, 4.9], [4.14, 2.82, 4.51], [6.52, 4.55, 4.54], [4.76, 4.54, 1.91], [2.97, 2.74, 0.12], [12.06, 2.73, 0.73], [5.86, 3.68, 11.15], [3.72, 0.91, 9.93], [7.94, 6.16, 10.96], [2.39, 0.21, 4.01], [5.38, 11.51, 3.08], [1.09, 0.3, 11.32], [2.78, 5.37, 10.63], [0.32, 5.63, 0.43], [5.69, 7.64, 2.99], [3.21, 11.24, 1.0], [6.91, 2.31, 2.34], [1.81, 3.77, 2.79], [5.37, 6.13, 9.03], [9.31, 9.48, 0.75], [11.74, 7.85, 2.41], [2.66, 6.79, 2.18], [6.57, 9.99, 5.59], [10.96, 3.31, 7.55], [3.26, 4.57, 7.09], [2.2, 8.38, 11.86], [12.07, 0.49, 6.55], [8.47, 11.93, 3.5], [11.53, 7.11, 7.48], [9.23, 3.99, 0.46], [4.95, 7.02, 6.03], [10.06, 0.44, 0.42], [1.2, 2.75, 9.37], [8.71, 2.5, 9.72], [9.47, 2.45, 4.87], [8.23, 11.46, 10.38], [2.63, 7.34, 8.23], [5.91, 2.92, 7.76], [8.82, 0.38, 7.09], [0.62, 9.61, 9.47], [8.1, 7.61, 7.59], [9.28, 5.49, 5.61], [5.58, 0.7, 0.15], [10.0, 8.24, 10.09], [11.01, 0.37, 9.44], [3.45, 10.29, 8.04], [6.03, 9.85, 0.51]]}}, "density": {"method": "The volume that VASP's r²SCAN gave after the learned potential's quench.", "known_error": "Against 31 measured amorphous metals it was 3% high on average, and its root-mean-square error in a change was 9%.", "g_per_cm3": 7.19}, "resistivity": {"method": "Calculated by the Kubo–Greenwood formula, in r²SCAN without spin, by our plane-wave PAW DFT code, at 500 eV on a shifted 3×3×3 mesh. The formula's delta function is broadened to a half-width of 0.1 eV at 1/e of its height. The conductivity is averaged over the axes. The structure is VASP's relaxed one, with no thermal motion, so the temperature enters only by the Fermi function. Spin–orbit coupling, localisation beyond the cell, and a real sample's impurities, voids and surfaces are left out.", "known_error": "It narrowly missed our bar on 93 measured amorphous metals with under 40% of Mn, Fe and Co. It was about 10% low on average, and the root-mean-square error of the logarithm was 26% (32% among films), against 53% for one constant. By a split made afterwards, the 71 that are based on transition metals give 21% against 28%, with 83% of clearly different pairs in the right order, where our bar is 85%. All ten that measure over 300 µΩ cm came out at 0.4 to 0.7 of that. Only one of the 93 held nitrogen, and none was a boride or phosphide of an early transition metal.", "at_300_k_microohm_cm": 165.0, "at_other_broadenings_microohm_cm": {"0.05 eV": 173.0, "0.2 eV": 162.0, "0.4 eV": 156.0}, "notes_on_the_results": {"cautions": ["Among the checked alloys that were calculated at 100 to 200 µΩ cm, one constant did as well as this method (22%), so a small difference from another such alloy may not be real."]}}, "density_of_states": {"method": "Our sums over the same levels, in r²SCAN without spin, by our plane-wave PAW DFT code, each broadened by exp(−x²/s²) with s = 0.15 eV, and counting both spins.", "known_error": "It wasn't checked against measurements. A measured Sommerfeld coefficient is larger than the bare one, by the electrons' coupling to vibrations and spins.", "at_the_fermi_level_per_ev_and_atom": 0.94}, "run_times": ["r²SCAN ground state and Kubo–Greenwood sums in our DFT code (100 atoms): 403 s on 16 vCPUs (AMD EPYC)."]}